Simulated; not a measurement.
{"formula": "BaAlNpO6", "space_group": "P312", "property": "band gap", "method": {"name": "HSE06, without phonons or spin–orbit coupling, but for the values that name the coupling", "program": "dft", "known_error": "In our three tests on gaps that end in an empty f level, HSE06 without spin–orbit coupling lay 0 to 1.1 eV above the measured optical gap."}, "notes": ["The change that spin–orbit coupling makes to the gap is from HSE06 made self-consistent with it."], "structure": {"cell": {"a": 5.257, "c": 5.779}, "sites": [["Ba", "1a", 0, 0, 0], ["Al", "1d", "1/3", "2/3", 0.5], ["Np", "1f", "2/3", "1/3", 0.5], ["O", "6l", 0.0134, 0.3881, 0.6878]], "relaxed_in": "r²SCAN", "starting_structure": "a calculated one from the Alexandria database"}, "values": {"band_gap_eV": 2.88, "gap_type": "indirect", "valence_top_at": "Γ", "conduction_bottom_at": "A", "least_direct_gap_eV": 2.95, "least_direct_gap_at": "Γ", "band_gap_with_spin_orbit_eV": 2.59, "least_direct_gap_with_spin_orbit_eV": 2.64}, "ground_state": {"method": "r²SCAN", "program": "dft", "energy_above_hull_meV_per_atom": 142, "band_gap_eV": 1.29, "band_gap_with_spin_orbit_eV": 0.95, "magnetic_order": "none"}, "run_times": {"this_property": ["HSE06 single point with band energies, 2 runs (9 atoms): 44 s (48 k-points, bands at 3 k-points) and 63 s (5×5×5 k-mesh, bands at 4 k-points) on 16 vCPUs (Intel Xeon).", "HSE06+SOC single point with band energies (9 atoms, 48 k-points, bands at 3 k-points): 2.9 min on 16 vCPUs (Intel Xeon).", "Together these used 75 vCPU-minutes."]}}